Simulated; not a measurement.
{"formula": "Ba2CaPd3O6", "space_group": "Fmmm", "property": "refractive index and optical absorption", "method": {"name": "r²SCAN by independent particles, moved to HSE06's gap, without excitons, local fields, phonons or spin–orbit coupling", "program": "dft", "known_error": "In our tests on 54 crystals with direct gaps over 1.2 eV, it missed the refractive index measured below the gap by 3% on average, while Abbe numbers were about a quarter too high, and absorption near the edge was often only half the measured."}, "notes": ["If this gap lies between the filled and the empty d levels of Pd, excitations within that shell can absorb light far below it.", "The onsets share the error of HSE06's gap. We have no test on such crystals, and in our tests on nine compounds of Pd, Pt or Ir without moments, none an oxide, fluoride or chloride, HSE06 missed the measured gap by 0.3 eV on average, either way.", "Coordinates of k are in the reciprocal axes of the conventional cell.", "The remaining notes are on the crystal's structure and ground state.", "In our tests on compounds of Rh, Ir, Pd, Pt or Au with oxygen or a halogen, the gap in r²SCAN was typically 30 to 50% narrower than HSE06's, which may itself be too wide."], "values": {"refractive_index_at_long_wavelengths": 2.23, "electronic_permittivity": 4.97, "refractive_index_at_589_nm": 2.32, "refractive_index_at_589_nm_by_polarisation": {"along a": 2.36, "along b": 2.28, "along c": 2.33}, "birefringence_at_long_wavelengths": 0.067, "birefringence_at_589_nm": 0.08, "abbe_number": 17, "onset_of_direct_absorption_at_1_per_μm_eV": 3.37, "onset_above_band_gap_eV": 0.31, "onset_of_direct_absorption_at_10_per_μm_eV": 4.03, "direct_absorption_at_589_nm_per_μm": 0, "efficiency_of_an_ideal_solar_cell_0.5_μm_thick_by_direct_absorption_percent": 2.1}, "structure": {"cell": {"a": 8.768, "b": 11.472, "c": 15.015}, "sites": [["Ba", "8f", 0.25, 0.25, 0.25], ["Ba", "8h", 0, 0.2319, 0], ["Ca", "8i", 0, 0, 0.3291], ["Pd", "8g", 0.3257, 0, 0], ["Pd", "16n", 0.1584, 0, 0.1516], ["O", "16m", 0, 0.1175, 0.1947], ["O", "32p", 0.1875, 0.1171, 0.3986]], "relaxed_in": "r²SCAN", "starting_structure": "a measured one from the Crystallography Open Database"}, "ground_state": {"method": "r²SCAN", "program": "dft", "energy_above_hull_meV_per_atom": 0, "magnetic_order": "none"}, "notes_on_the_results": {"notes": ["Every transition is moved up by 1.37 eV, which makes the least direct gap 3.15 eV, as in HSE06. The band gap in HSE06 is 3.06 eV, and without phonons nothing is absorbed between the two.", "The transition across r²SCAN's least direct gap, at a point near k = (0.52, 0, 0.67), is forbidden or nearly so: its Kane energy 2|p|²/m is under 0.01 eV. The first transition at that point whose mean Kane energy is 1 eV or more lies 1.84 eV higher.", "Some polarisation reaches 1 per μm at 3.25 eV, and at 3.65 eV all of them do, a spread of 0.40 eV. By axis, it is first reached at 3.65 eV along a, 3.25 eV along b and 3.39 eV along c. In between, the strongest absorption falls back to 1.1 per μm, at 3.34 eV.", "Up to 10 eV, the mean ε₂, smoothed, has peaks of 8.0 at 5.8 eV, 6.6 at 6.5 eV and 4.2 at 8.0 eV.", "Sunlight (AM1.5G) offers 1.5 mA/cm² above the band gap of 3.06 eV, of which a film 500 nm thick on a mirror, with no reflection at its front, absorbs 0.8 by direct transitions. With only the radiative loss of a perfect absorber with that gap, a film's efficiency would be 2.1%."]}, "run_times": {"this_property": ["HSE06 single point with band energies (24 atoms, 32 k-points, bands at 5 k-points): 54 s on 16 vCPUs (AMD EPYC).", "r²SCAN single point with independent-particle optics, 2 runs (24 atoms, 45 k-points): 53 s (1 k-point for the optics, 96 empty bands) and 13 min (138 empty bands) on 4 vCPUs (Intel Xeon).", "Together these used 71 vCPU-minutes."]}}